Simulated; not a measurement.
{"formula": "Mg2Cu2SbAs", "space_group": "Pm", "property": "Mössbauer parameters", "of": {"nucleus": "121Sb"}, "method": {"name": "r²SCAN", "program": "dft", "known_error": "In our tests its isomer shifts missed 16 measured ones by 0.5 mm/s on average, and its quadrupole couplings missed 83 measured ones of various elements, three of them Sb's, by 10% in the median."}, "notes": ["The parameters are for atoms at rest. Velocities are for the γ ray of 37.13 keV. The coupling is eQVzz, for the ground level's tabulated quadrupole moment Q of −543 mb (Stone, IAEA, INDC(NDS)-0833, 2021). A site's number counts its element's sites in the structure's order.", "The isomer shift is against InSb, from the density at the nucleus by a straight line that is fitted to the measured shifts of 16 sites. In our tests that line put InSb itself at +0.47 mm/s, and not at zero. How well it ranks similar crystals hasn't been tested.", "Spin–orbit coupling is left out, which can move the gradients at and beside Sb. In our tests it moved some heavy elements' by next to nothing, and Bi's in Bi₂Se₃ by over half."], "values": {"sites": {"Sb1": {"isomer_shift_mm_per_s": 1.86, "quadrupole_coupling_mm_per_s": -0.78, "Vzz_1e21_V_per_m2": 1.79, "asymmetry": 0.46, "Vzz_axis": "at 59° to its shortest bond (to Cu)"}, "Sb2": {"isomer_shift_mm_per_s": 1.84, "quadrupole_coupling_mm_per_s": -1.07, "Vzz_1e21_V_per_m2": 2.45, "asymmetry": 0.32, "Vzz_axis": "at 72° to its shortest bond (to Cu)"}, "Sb3": {"isomer_shift_mm_per_s": 1.83, "quadrupole_coupling_mm_per_s": 0.82, "Vzz_1e21_V_per_m2": -1.88, "asymmetry": 0.52, "Vzz_axis": "along b"}, "Sb4": {"isomer_shift_mm_per_s": 1.77, "quadrupole_coupling_mm_per_s": -1.29, "Vzz_1e21_V_per_m2": 2.95, "asymmetry": 0.74, "Vzz_axis": "towards a neighbouring Cu"}}, "mean_isomer_shift_mm_per_s": 1.82}, "structure": {"cell": {"a": 10.445, "b": 4.276, "c": 10.448, "beta": 109.52}, "sites": [["Mg", "1a", 0, 0, 0], ["Mg", "1a", 0.2394, 0, 0.74], ["Mg", "1a", 0.485, 0, 0.4894], ["Mg", "1a", 0.7315, 0, 0.2488], ["Mg", "1b", 0.1212, 0.5, 0.3703], ["Mg", "1b", 0.3635, 0.5, 0.1231], ["Mg", "1b", 0.6056, 0.5, 0.8607], ["Mg", "1b", 0.8666, 0.5, 0.626], ["Cu", "1a", 0.2421, 0, 0.492], ["Cu", "1a", 0.4846, 0, 0.2462], ["Cu", "1a", 0.7389, 0, 0.994], ["Cu", "1a", 0.9962, 0, 0.7535], ["Cu", "1b", 0.1206, 0.5, 0.1225], ["Cu", "1b", 0.3547, 0.5, 0.8636], ["Cu", "1b", 0.6072, 0.5, 0.6096], ["Cu", "1b", 0.858, 0.5, 0.372], ["Sb", "1a", 0.4845, 0, 0.9919], ["Sb", "1a", 0.7371, 0, 0.7414], ["Sb", "1a", 0.9892, 0, 0.4969], ["Sb", "1b", 0.8651, 0.5, 0.1211], ["As", "1a", 0.2425, 0, 0.2464], ["As", "1b", 0.1163, 0.5, 0.874], ["As", "1b", 0.3617, 0.5, 0.6148], ["As", "1b", 0.6089, 0.5, 0.3678]], "relaxed_in": "r²SCAN", "starting_structure": "a calculated one from the Open Quantum Materials Database"}, "ground_state": {"method": "r²SCAN", "program": "dft", "energy_above_hull_meV_per_atom": 65, "magnetic_order": "none"}, "notes_on_the_results": {"notes": ["By Löwdin's projections, Sb2's valence shell holds 1.74 s and 4.55 p electrons, of which the p orbital along the axis of Vzz holds 1.51 electrons, and the two across it 1.52 each on average; Sb3's valence shell holds 1.74 s and 4.54 p electrons, of which the p orbital along the axis of Vzz holds 1.52 electrons, and the two across it 1.51 each on average; Sb4's valence shell holds 1.74 s and 4.52 p electrons, of which the p orbital along the axis of Vzz holds 1.49 electrons, and the two across it 1.51 each on average. These counts move charge from anions to cations, so they compare only between sites with like neighbours, and to about 0.03 electron. In our tests an imbalance of under 0.2 electron followed the gradient poorly. In a few test crystals an s electron was worth about −19 mm/s of shift, and a p electron +1."]}, "run_times": {"this_property": ["r²SCAN single point with electric field gradients, 2 runs (24 atoms): 51 s (192 k-points) and 3.3 min (432 k-points) on 16 vCPUs (Intel Xeon).", "r²SCAN single point (24 atoms, 192 k-points): 94 s on 16 vCPUs (Intel Xeon).", "Together these used 91 vCPU-minutes."]}}